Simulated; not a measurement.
{"series": "Permittivity and gap: anatase TiO₂ with n times 3 B for Ti and 1 interstitial B, in the lowest arrangement found, stress-free", "what_changes": "the share", "about": "These values are gathered from the members' own records, and the series may have further members that aren't given here. A pair of members is compared in the methods that have both. The methods disagree on it if two put it in opposite orders, each by more than any stated margin, and it's otherwise too close to tell if one is within that margin. Signs are counted likewise. A percentage is null where the mean size is within the margin. Agreement between methods doesn't show that they're right.", "quantities": [{"quantity": "1000 over the mean static permittivity", "methods_and_checks": [{"for": ["n = 0"], "about": "DFT in VASP at 0 K, in small ordered cells, from structures that the learned potential PET-MAD proposed. Each functional has its own relaxations. A ferroelectric cell's permittivity is that of one frozen domain. So a dopant or strain that makes it more polar can lower it here, and yet raise it at room temperature, by bringing the Curie point nearer. No such permittivity has a check against measurements. Of the checks against measurements that bear on such cells, r²SCAN+rVV10 passed 1 and missed 2, as the members' records say."}, {"for": ["n = 1 in 16 formula units, Ti₁₃B₄O₃₂", "n = 1 in 12 formula units, Ti₉B₄O₂₄"], "about": "DFT in VASP at 0 K, in small ordered cells, from structures that the learned potential PET-MAD proposed. Each functional has its own relaxations. A ferroelectric cell's permittivity is that of one frozen domain. So a dopant or strain that makes it more polar can lower it here, and yet raise it at room temperature, by bringing the Curie point nearer. No such permittivity has a check against measurements. Of the checks against measurements that bear on such cells, r²SCAN+rVV10 passed 1 and missed 3, as the members' records say. It missed the check of changes with doping and alloying. A doped cell is one arrangement in one shape of cell, either of which can decide the sign of a change."}], "members": [{"member": "n = 0", "r²SCAN+rVV10": 21.0, "PBEsol": 19.3, "LDA": 22.4}, {"member": "n = 1 in 16 formula units, Ti₁₃B₄O₃₂", "note": "As the cell repeats, its added B atoms form endless rows of sites under 4 Å apart. By formal charges, its ions' shifts give a polarisation in µC/cm² of 12.2 in r²SCAN+rVV10, 12.1 in PBEsol and 12.3 in the LDA.", "r²SCAN+rVV10": 36.5, "PBEsol": 34.4, "LDA": 38.5}, {"member": "n = 1 in 12 formula units, Ti₉B₄O₂₄", "note": "As the cell repeats, its added B atoms form endless sheets of sites under 4 Å apart, with the arrangement that is lowest in r²SCAN+rVV10 and the LDA. As the cell repeats, its added B atoms form endless rows of sites under 4 Å apart, with the arrangement that is lowest in PBEsol. By formal charges, its ions' shifts give a polarisation in µC/cm² of 13.1 in r²SCAN+rVV10, 22.3 in PBEsol and 14 in the LDA. The anatase cell ends in another form in PBEsol than in r²SCAN+rVV10 and the LDA, so their values are for different structures, in which some distances differ by about 1.1 Å or more, even at one volume. Its own record lists a doubt.", "r²SCAN+rVV10": 32.6, "PBEsol": 43.0, "LDA": 32.5}], "agreement": {"margin": 0.5, "all methods": {"on_each_member's_sign": {"agree": 3, "disagree": 0}, "on_each_pair's_order": {"agree": 2, "disagree": 1}}, "PBEsol against r²SCAN+rVV10": {"on_each_member's_sign": {"agree": 3, "disagree": 0}, "on_each_pair's_order": {"agree": 2, "disagree": 1}, "mean_difference": 2.2, "mean_absolute_difference_as_percent_of_the_mean_size": 15.8, "mean_absolute_difference_in_changes_between_members_as_percent_of_their_mean_size": 80.6}, "LDA against r²SCAN+rVV10": {"on_each_member's_sign": {"agree": 3, "disagree": 0}, "on_each_pair's_order": {"agree": 3, "disagree": 0}, "mean_difference": 1.1, "mean_absolute_difference_as_percent_of_the_mean_size": 3.9, "mean_absolute_difference_in_changes_between_members_as_percent_of_their_mean_size": 13.5}}}, {"quantity": "the permittivity between fields of ±1 MV/cm along the most polarisable axis", "methods_and_checks": [{"for": ["n = 0"], "about": "DFT in VASP at 0 K, in small ordered cells, from structures that the learned potential PET-MAD proposed. Each functional has its own relaxations. Of the checks against measurements that bear on such cells, r²SCAN+rVV10 passed none and missed 1, as the members' records say."}, {"for": ["n = 1 in 16 formula units, Ti₁₃B₄O₃₂", "n = 1 in 12 formula units, Ti₉B₄O₂₄"], "about": "DFT in VASP at 0 K, in small ordered cells, from structures that the learned potential PET-MAD proposed. Each functional has its own relaxations. Of the checks against measurements that bear on such cells, r²SCAN+rVV10 passed none and missed 1, as the members' records say. A doped cell is one arrangement in one shape of cell, either of which can decide the sign of a change."}], "members": [{"member": "n = 0", "r²SCAN+rVV10": 57.3, "PBEsol": 62.6, "LDA": 53.1}, {"member": "n = 1 in 16 formula units, Ti₁₃B₄O₃₂", "note": "As the cell repeats, its added B atoms form endless rows of sites under 4 Å apart.", "r²SCAN+rVV10": 33.9, "PBEsol": 35.6, "LDA": 31.4}, {"member": "n = 1 in 12 formula units, Ti₉B₄O₂₄", "note": "As the cell repeats, its added B atoms form endless sheets of sites under 4 Å apart, with the arrangement that is lowest in r²SCAN+rVV10 and the LDA. As the cell repeats, its added B atoms form endless rows of sites under 4 Å apart, with the arrangement that is lowest in PBEsol. The anatase cell ends in another form in PBEsol than in r²SCAN+rVV10 and the LDA, so their values are for different structures, in which some distances differ by about 1.1 Å or more, even at one volume. Its own record lists a doubt.", "r²SCAN+rVV10": 48.5, "PBEsol": 26.8, "LDA": 47.3}], "agreement": {"margin": 1.6, "all methods": {"on_each_member's_sign": {"agree": 3, "disagree": 0}, "on_each_pair's_order": {"agree": 2, "disagree": 1}}, "PBEsol against r²SCAN+rVV10": {"on_each_member's_sign": {"agree": 3, "disagree": 0}, "on_each_pair's_order": {"agree": 2, "disagree": 1}, "mean_difference": -4.9, "mean_absolute_difference_as_percent_of_the_mean_size": 20.5, "mean_absolute_difference_in_changes_between_members_as_percent_of_their_mean_size": 115.4}, "LDA against r²SCAN+rVV10": {"on_each_member's_sign": {"agree": 3, "disagree": 0}, "on_each_pair's_order": {"agree": 3, "disagree": 0}, "mean_difference": -2.63, "mean_absolute_difference_as_percent_of_the_mean_size": 5.7, "mean_absolute_difference_in_changes_between_members_as_percent_of_their_mean_size": 12.8}}}, {"quantity": "the gap, in eV", "methods_and_checks": [{"for": ["n = 0"], "about": "DFT in VASP at 0 K, in small ordered cells, from structures that the learned potential PET-MAD proposed. Each functional has its own relaxations, but for the hybrids and any G₀W₀, which are on the r²SCAN+rVV10 structures. Of the checks against measurements that bear on such cells, HSE06 passed 1 and missed none, as the members' records say."}, {"for": ["n = 1 in 16 formula units, Ti₁₃B₄O₃₂", "n = 1 in 12 formula units, Ti₉B₄O₂₄"], "about": "DFT in VASP at 0 K, in small ordered cells, from structures that the learned potential PET-MAD proposed. Each functional has its own relaxations, but for the hybrids and any G₀W₀, which are on the r²SCAN+rVV10 structures. Of the checks against measurements that bear on such cells, HSE06 passed 1 and missed none, as the members' records say. A doped cell is one arrangement in one shape of cell, either of which can decide the sign of a change."}], "members": [{"member": "n = 0", "r²SCAN+rVV10": 2.55, "PBEsol": 2.14, "LDA": 2.11, "HSE06": 3.69, "dielectric-dependent hybrid": 3.5, "G₀W₀": 3.91}, {"member": "n = 1 in 16 formula units, Ti₁₃B₄O₃₂", "note": "As the cell repeats, its added B atoms form endless rows of sites under 4 Å apart.", "r²SCAN+rVV10": 3.1, "PBEsol": 2.72, "LDA": 2.7, "HSE06": 4.31, "dielectric-dependent hybrid": 4.39}, {"member": "n = 1 in 12 formula units, Ti₉B₄O₂₄", "note": "As the cell repeats, its added B atoms form endless sheets of sites under 4 Å apart, with the arrangement that is lowest in r²SCAN+rVV10 and the LDA. As the cell repeats, its added B atoms form endless rows of sites under 4 Å apart, with the arrangement that is lowest in PBEsol. The anatase cell ends in another form in PBEsol than in r²SCAN+rVV10 and the LDA, so their values are for different structures, in which some distances differ by about 1.1 Å or more, even at one volume. Its own record lists a doubt.", "r²SCAN+rVV10": 2.75, "PBEsol": 2.6, "LDA": 2.37, "HSE06": 3.94, "dielectric-dependent hybrid": 4.02}], "agreement": {"margin": 0.02, "all methods": {"on_each_member's_sign": {"agree": 3, "disagree": 0}, "on_each_pair's_order": {"agree": 3, "disagree": 0}}, "PBEsol against r²SCAN+rVV10": {"on_each_member's_sign": {"agree": 3, "disagree": 0}, "on_each_pair's_order": {"agree": 3, "disagree": 0}, "mean_difference": -0.313, "mean_absolute_difference_as_percent_of_the_mean_size": 11.2, "mean_absolute_difference_in_changes_between_members_as_percent_of_their_mean_size": 47.3}, "LDA against r²SCAN+rVV10": {"on_each_member's_sign": {"agree": 3, "disagree": 0}, "on_each_pair's_order": {"agree": 3, "disagree": 0}, "mean_difference": -0.407, "mean_absolute_difference_as_percent_of_the_mean_size": 14.5, "mean_absolute_difference_in_changes_between_members_as_percent_of_their_mean_size": 10.9}, "HSE06 against r²SCAN+rVV10": {"on_each_member's_sign": {"agree": 3, "disagree": 0}, "on_each_pair's_order": {"agree": 3, "disagree": 0}, "mean_difference": 1.18, "mean_absolute_difference_as_percent_of_the_mean_size": 42.1, "mean_absolute_difference_in_changes_between_members_as_percent_of_their_mean_size": 12.7}, "dielectric-dependent hybrid against r²SCAN+rVV10": {"on_each_member's_sign": {"agree": 3, "disagree": 0}, "on_each_pair's_order": {"agree": 3, "disagree": 0}, "mean_difference": 1.17, "mean_absolute_difference_as_percent_of_the_mean_size": 41.8, "mean_absolute_difference_in_changes_between_members_as_percent_of_their_mean_size": 61.8}}}]}